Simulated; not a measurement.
{"formula": "Li6MgCl8", "space_group": "Fm-3m", "property": "spin–orbit splittings at the band edges", "method": {"name": "r²SCAN with spin–orbit coupling", "program": "dft", "known_error": "In our tests on 11 semiconductors with no atom heavier than tellurium, r²SCAN's split-off energies were typically 5% under the measured ones (in Carrier and Wei, arXiv:cond-mat/0403409), while its gaps are usually too narrow, and its spin splittings have had only one test against measurement (Sakano et al., arXiv:1205.3005)."}, "notes": ["The bands, and so the gap, were made self-consistent with spin–orbit coupling, with no atom moved.", "The crystal has an inversion, which with time reversal keeps every level twofold, so no band's spins are split.", "The remaining notes are on the crystal's structure and ground state.", "The gap of a halide in r²SCAN is typically 25 to 35% too narrow, by our tests."], "values": {"r²SCAN_gap_without_the_coupling_eV": 6.96, "r²SCAN_gap_with_the_coupling_eV": 6.92, "valence_top_at": "Γ", "conduction_bottom_at": "Γ", "valence_spin_splitting_meV": 0, "valence_spin_splitting_coefficient_α_eV_Å": 0, "conduction_spin_splitting_meV": 0, "conduction_spin_splitting_coefficient_α_eV_Å": 0}, "structure": {"cell": {"a": 10.269}, "sites": [["Li", "24d", 0, 0.25, 0.25], ["Mg", "4a", 0, 0, 0], ["Cl", "8c", 0.25, 0.25, 0.25], ["Cl", "24e", 0.2422, 0, 0]], "relaxed_in": "r²SCAN", "starting_structure": "a calculated one, made by putting other elements into a structure from the Materials Project or the Crystallography Open Database and relaxing it with the learned potential PET-OMat"}, "ground_state": {"method": "r²SCAN", "program": "dft", "energy_above_hull_meV_per_atom": 0, "magnetic_order": "none"}, "notes_on_the_results": {"notes": ["Without the coupling, the valence edge at Γ is a threefold level. With it, the second pair of levels there lies under 1 meV lower than the first, and the third 131 meV lower. The closest fit to one threefold level has a split-off energy of 131 meV. That doesn't count as a value, since without the coupling another level lies only 266 meV beyond it, and may be among those pairs.", "Without the coupling, the conduction edge isn't a threefold level that lies clear of the other bands, so it gets no split-off energy."]}, "run_times": {"this_property": ["r²SCAN+SOC single point with band energies (15 atoms, 4×4×4 k-mesh, with a search for the band edges over many further k-points): 5 s on 16 vCPUs (Intel Xeon)."]}}